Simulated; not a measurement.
{"formula": "RhSbTe", "space_group": "P2_13", "property": "band gap under pressure", "method": {"name": "r²SCAN, from cells of slightly less and more volume with the shape and atoms relaxed, at 0 K", "program": "dft", "known_error": "In our tests of r²SCAN on nine mostly stiff crystals without moments, the gap's dE/d ln V was on average 1.0 eV from the measured one and its dE/dP 7 meV per GPa, though a soft crystal's error per GPa can be many times that."}, "notes": ["The slopes leave out spin–orbit coupling, which can change them."], "caution": "Some of these results are doubtful; see the notes after them.", "values": {"gap_slope_with_pressure_meV_per_GPa": 5.2, "gap_slope_with_log_volume_eV": -0.59, "least_direct_gap_slope_with_log_volume_eV": -0.56, "hydrostatic_bulk_modulus_GPa": 113}, "structure": {"cell": {"a": 6.448}, "sites": [["Rh", "4a", 0.0021, 0.0021, 0.0021], ["Sb", "4a", 0.6266, 0.6266, 0.6266], ["Te", "4a", 0.3738, 0.3738, 0.3738]], "relaxed_in": "r²SCAN", "starting_structure": "a calculated one from the Materials Project"}, "ground_state": {"method": "r²SCAN", "program": "dft", "energy_above_hull_meV_per_atom": 0, "band_gap_eV": 0.53, "band_gap_with_spin_orbit_eV": 0.52, "magnetic_order": "none"}, "notes_on_the_results": {"notes": ["With 2% less and more volume (steps of 0.02 in ln V), and the shape and atoms relaxed, the pressure changes by +2.38 and −2.15 GPa, which is a bulk modulus of 113 GPa.", "The r²SCAN gap changes by +11 meV when squeezed and by −13 meV when stretched, so dE/d ln V is −0.59 eV and dE/dP is 5.2 meV per GPa.", "The least direct gap changes by +11 meV when squeezed and by −11 meV when stretched, so its dE/d ln V is −0.56 eV and its dE/dP is 4.9 meV per GPa.", "A slope of under 1 eV in the volume is within the method's error, so even its sign is unsure.", "The remaining notes are on the crystal's structure and ground state.", "Without spin–orbit coupling, a narrow gap in r²SCAN of a compound of Sb, Te, Hg or Tl can be too wide as well as too narrow."]}, "run_times": {"this_property": ["r²SCAN relaxation in a fixed cell, 3 runs (12 atoms, 128 k-points): from 15 s (1 step) to 24 s (3 steps) on 4 vCPUs (AMD EPYC), summing to 62 s.", "r²SCAN single point with band energies, 3 runs (12 atoms, 5×5×5 k-mesh, bands at 35 k-points): 20 to 23 s each on 4 vCPUs (AMD EPYC), summing to 64 s.", "Together these used 8.4 vCPU-minutes."]}}